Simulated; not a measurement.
{"formula": "Pb4Fe3O8Cl", "space_group": "P4/mmm", "property": "electronic permittivity and Born charges", "method": {"name": "HSE06 perturbation theory, with the ions held, on the structure from r²SCAN+U (U = 2.5 eV on Fe), in its magnetic order", "program": "dft", "known_error": "In our tests of HSE06 on 15 magnetic insulators, beside four in which it gave no value or didn't finish, the electronic permittivity was typically 6% from the measured one, and no crystal's mean error was much over 10%, except in two compounds of Eu, whose values were 20 and 51% too high."}, "notes": ["The indices and the reflectance, at normal incidence, hold well below the gap and above the vibrations, and the polarisability is by Clausius and Mossotti's relation. A single permittivity is a mean over directions, and the single index and the reflectance follow from the mean electronic permittivity. The principal indices are listed lowest first, and the birefringence is their spread.", "Tensors have x along a and y in the plane of a and b, and a Born tensor is that of the atom at its site's listed position, with a row for each direction of the field. An element's sites are numbered in the structure's order.", "The values leave out spin–orbit coupling.", "The remaining notes are on the crystal's structure and ground state.", "In our tests on oxides, the gap in r²SCAN with a U missed measured ones by 0.5 eV on average, and was about as often too wide as too narrow.", "With spin–orbit coupling a gap in r²SCAN+U is usually too narrow, so it needn't be nearer the real one than the gap without.", "r²SCAN+U can choose the wrong magnetic order, or give one to a crystal that really has none."], "caution": "Some of these results are doubtful; see the notes after them.", "structure": {"cell": {"a": 3.926, "c": 15.362}, "sites": [["Pb", "2g", 0, 0, 0.1155], ["Pb", "2g", 0, 0, 0.3781], ["Fe", "1c", 0.5, 0.5, 0], ["Fe", "2h", 0.5, 0.5, 0.2552], ["O", "2f", 0, 0.5, 0], ["O", "2h", 0.5, 0.5, 0.1339], ["O", "4i", 0, 0.5, 0.2871], ["Cl", "1d", 0.5, 0.5, 0.5]], "relaxed_in": "r²SCAN+U (U = 2.5 eV on Fe)", "starting_structure": "a calculated one from the Materials Project"}, "values": {"electronic_permittivity": 6.01, "refractive_index": 2.45, "principal_refractive_indices": [2.417, 2.468, 2.468], "birefringence": 0.051, "reflectance_below_the_gap": 0.177, "electronic_polarisability_Å3_per_formula_unit": 35.3, "electronic_permittivity_tensor": [[6.09, 0, 0], [0, 6.09, 0], [0, 0, 5.84]], "born_charges_e": [{"site": "Pb1", "mean": 3.66, "tensor": [[3.96, 0, 0], [0, 3.96, 0], [0, 0, 3.05]]}, {"site": "Pb2", "mean": 3.42, "tensor": [[3.37, 0, 0], [0, 3.37, 0], [0, 0, 3.53]]}, {"site": "Fe1", "mean": 3.99, "tensor": [[4.26, 0, 0], [0, 4.26, 0], [0, 0, 3.47]]}, {"site": "Fe2", "mean": 3.58, "tensor": [[3.83, 0, 0], [0, 3.83, 0], [0, 0, 3.08]]}, {"site": "O1", "mean": -3.07, "tensor": [[-3.65, 0, 0], [0, -3.23, 0], [0, 0, -2.34]]}, {"site": "O2", "mean": -2.76, "tensor": [[-2.49, 0, 0], [0, -2.49, 0], [0, 0, -3.32]]}, {"site": "O3", "mean": -2.9, "tensor": [[-3.35, 0, 0], [0, -3.08, 0], [0, 0, -2.26]]}, {"site": "Cl", "mean": -2.06, "tensor": [[-1.88, 0, 0], [0, -1.88, 0], [0, 0, -2.43]]}]}, "ground_state": {"method": "r²SCAN+U", "program": "dft", "energy_above_hull_meV_per_atom": 19, "magnetic_order": "antiferromagnetic"}, "notes_on_the_results": {"notes": ["The structure's stability wasn't tested in HSE06. In r²SCAN+U a vibration at Γ is imaginary, at 80i cm⁻¹.", "The remaining notes are on the crystal's structure and ground state.", "The ground state's band edges weren't searched for again with spin–orbit coupling, so its gap with that may be too wide."]}, "run_times": {"this_property": ["HSE06 single point (32 atoms, 25 k-points, spin-polarised): 77 s on 16 vCPUs (Intel Xeon).", "HSE06 DFPT permittivity and Born charges with their ground state (32 atoms, 25 k-points, further k-points of its own for the field's response, spin-polarised): 23 min on 32 vCPUs (Intel Xeon).", "Together these used 13 vCPU-hours."]}}